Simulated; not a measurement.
{"formula": "Ca2YCu9", "space_group": "P6_3/mmc", "property": "relaxed structure and formation energy", "method": {"name": "r²SCAN", "program": "dft", "known_error": "On alloys and other crystals with few anions or none in our tests, it missed measured formation enthalpies by 0.05 eV per atom and volumes by 1.5% on average. Its competing phases and elements may have used any of our builds. Put on one zero, their energies agreed within 0.13 meV per atom in nine of ten, but about one magnetic run in fifty ended in another state."}, "notes": ["A learned potential took the relaxation's first steps, and DFT finished it. No distortion of lower symmetry was looked for, except any that an order of spins or orbitals brings, so the crystal may be unstable against one.", "The hull is built from a list of measured and predicted phases of these elements, in the same method. Most of those were relaxed by a learned potential and then loosely by DFT, which in a few left the potential's cell as it was.", "In our tests the cohesive energies of 22 transition metals missed by 0.4 eV per atom on average, and a compound carries its elements' errors in proportion.", "The states at the Fermi level are averaged over about 0.1 eV.", "A label such as Cu1 counts that element's sites, in the structure's order.", "The formation energy is relative to fcc Ca, hcp Y (ferromagnetic in r²SCAN, unlike the real metal; the moments lower that metal by about 40 meV per Y atom) and fcc Cu.", "Our list of phases has no other structure of this formula, so none was compared."], "structure": {"cell": {"a": 5.086, "c": 16.814}, "sites": [["Ca", "4f", "1/3", "2/3", 0.0386], ["Y", "2c", "1/3", "2/3", 0.25], ["Cu", "2a", 0, 0, 0], ["Cu", "2b", 0, 0, 0.25], ["Cu", "2d", "1/3", "2/3", 0.75], ["Cu", "12k", 0.1661, 0.3322, 0.6298]], "relaxed_in": "r²SCAN", "before_relaxation": {"source": "a guess, made by putting other elements into another crystal's structure, and relaxing or resizing it with learned potentials", "space_group": "P6_3/mmc", "cell": {"a": 5.111, "c": 16.581}, "sites": [["Ca", "4f", "1/3", "2/3", 0.0373], ["Y", "2c", "1/3", "2/3", 0.25], ["Cu", "2a", 0, 0, 0], ["Cu", "2b", 0, 0, 0.25], ["Cu", "2d", "1/3", "2/3", 0.75], ["Cu", "12k", 0.1659, 0.3318, 0.6289]]}}, "values": {"formation_energy_eV_per_atom": -0.129, "energy_above_hull_meV_per_atom": 23, "cohesive_energy_eV_per_atom": 3.74, "band_gap_eV": 0.0, "states_at_fermi_level_per_eV_per_atom": 0.45, "unenhanced_sommerfeld_coefficient_mJ_per_K2_per_mol_of_atoms": 1.06, "density_g_per_cm3": 6.53, "volume_Å3_per_atom": 15.69, "magnetic_order": "none", "dimensions_of_bonding": 3, "is_polar": false, "nearest_neighbours_Å": {"Cu–Cu": 2.49, "Y–Cu": 2.94, "Ca–Cu": 2.97}, "neighbours": {"Ca": "12 Cu (6 at 2.97, 3 at 3.01 and 3 at 3.19 Å), 3 Ca at 3.21 Å and 1 Y at 3.55 Å", "Y": "18 Cu (6 at 2.94 and 12 at 3.25 Å) and 2 Ca at 3.55 Å", "Cu1": "6 Cu at 2.63 Å and 6 Ca at 3.01 Å [icosahedron]", "Cu2": "9 Cu (6 at 2.49 and 3 at 2.94 Å) and 3 Y at 2.94 Å", "Cu3": "9 Cu (6 at 2.50 and 3 at 2.94 Å) and 3 Y at 2.94 Å", "Cu4": "7 Cu at 2.49 to 2.63 Å, 3 Ca (2 at 2.97 and 1 at 3.19 Å) and 2 Y at 3.25 Å [icosahedron]"}, "lowest_mixture_of_other_formulas": [{"formula": "YCu5", "space_group": "P6/mmm", "share_of_atoms": 0.5, "formation_energy_eV_per_atom": -0.194, "structure_is_from": "the Materials Project"}, {"formula": "CaCu5", "space_group": "P6/mmm", "share_of_atoms": 0.25, "formation_energy_eV_per_atom": -0.115, "structure_is_from": "the Materials Project"}, {"formula": "CaCu", "space_group": "P2_1/m", "share_of_atoms": 0.25, "formation_energy_eV_per_atom": -0.108, "structure_is_from": "the Materials Project"}], "energy_above_that_mixture_meV_per_atom": 23}, "notes_on_the_results": {"notes": ["The relaxed crystal is itself among the listed phases, one built by analogy with a form of YMg₂Cu₉.", "No lower state came from starting with parallel spins."]}, "run_times": {"relaxation_and_ground_state": ["The learned potential PET-MAD, first guess at the structure, which DFT may not use (24 atoms): 10 s on 4 vCPUs (Intel Xeon).", "r²SCAN single point, 2 runs (24 atoms): 51 s (50 k-points, spin-polarised) and 56 s (147 k-points, light settings) on 4 vCPUs (Intel Xeon).", "r²SCAN single point, 3 runs (24 atoms): from 15 s (147 k-points, spin-polarised, light settings) to 24 s (300 k-points) on 16 vCPUs (Intel Xeon), summing to 59 s.", "r²SCAN relaxation (24 atoms, 192 k-points, 7 steps): 35 s on 16 vCPUs (Intel Xeon).", "r²SCAN single point with band energies (24 atoms, 192 k-points, bands at 78 k-points): 16 s on 16 vCPUs (AMD EPYC).", "Together these used 37 vCPU-minutes."]}}